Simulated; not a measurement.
{"formula": "Na3TiF8", "space_group": "Cmcm", "property": "relaxed structure and formation energy", "method": {"name": "r²SCAN", "program": "dft", "known_error": "On oxides and halides in our tests, it missed measured formation enthalpies by 0.07 eV per atom and volumes by 1% on average. Its competing phases and elements may have used any of our builds. Put on one zero, their energies agreed within 0.13 meV per atom in nine of ten, but about one magnetic run in fifty ended in another state."}, "notes": ["A learned potential took the relaxation's first steps, and DFT finished it. No distortion of lower symmetry was looked for, except any that an order of spins or orbitals brings, so the crystal may be unstable against one.", "The hull is built from a list of measured and predicted phases of these elements, in the same method. Most of those were relaxed by a learned potential and then loosely by DFT, which in a few left the potential's cell as it was.", "In our tests the cohesive energies of 22 transition metals missed by 0.4 eV per atom on average, and a compound carries its elements' errors in proportion.", "A label such as Na1 counts that element's sites, in the structure's order.", "The formation energy is relative to bcc Na, ω-Ti (lower in r²SCAN than its usual form) and F₂ molecules.", "Where the moments lie on non-metals, the gap in r²SCAN can be far narrower than a hybrid functional's.", "r²SCAN can choose the wrong magnetic order, or give one to a crystal that really has none."], "caution": "Some of these results are doubtful; see the notes after them.", "values": {"formation_energy_eV_per_atom": -3.07, "energy_above_hull_meV_per_atom": 26, "cohesive_energy_eV_per_atom": 4.32, "band_gap_eV": 2.43, "gap_is_direct": true, "least_direct_gap_eV": 2.43, "density_g_per_cm3": 2.8, "volume_Å3_per_atom": 13.31, "magnetic_order": "antiferromagnetic", "kind_of_order_is_decided_in_this_method": false, "net_moment_μB_per_formula_unit": 0.0, "dimensions_of_bonding": 3, "is_polar": false, "nearest_neighbours_Å": {"Ti–F": 1.85, "F–F": 1.98, "Na–F": 2.16}, "neighbours": {"Na1": "8 F at 2.32 to 2.77 Å", "Na2": "6 F at 2.16 to 2.41 Å [NaF₆ octahedron, uneven bonds, angles 69 to 105°]", "Ti": "6 F (2 at 1.85, 2 at 1.88 and 2 at 1.89 Å) [TiF₆ octahedron]", "F1": "1 F at 1.98 Å and 3 Na at 2.32 Å", "F2": "1 Ti at 1.89 Å and 3 Na (2 at 2.41 and 1 at 2.69 Å)", "F3": "1 Ti at 1.85 Å and 2 Na at 2.16 and 2.77 Å", "F4": "1 Ti at 1.88 Å and 2 Na at 2.21 and 2.42 Å"}, "shortest_distances_of_other_pairs_Å": {"Na–Na": 3.56, "Na–Ti": 3.59}, "lowest_mixture_of_other_formulas": [{"formula": "Na2TiF6", "space_group": "P321", "share_of_atoms": 0.75, "formation_energy_eV_per_atom": -3.466, "structure_is_from": "the Materials Project"}, {"formula": "NaF", "space_group": "Fm-3m", "share_of_atoms": 0.167, "formation_energy_eV_per_atom": -2.951, "structure_is_from": "the Materials Project"}, {"formula": "F2", "space_group": "C2/c", "share_of_atoms": 0.083, "formation_energy_eV_per_atom": -0.048, "structure_is_from": "the Materials Project"}], "energy_above_that_mixture_meV_per_atom": 26}, "structure": {"cell": {"a": 7.155, "b": 13.709, "c": 6.513}, "sites": [["Na", "4c", 0, 0.1766, 0.25], ["Na", "8g", 0.2488, 0.906, 0.25], ["Ti", "4c", 0, 0.654, 0.25], ["F", "8f", 0, 0.0708, 0.528], ["F", "8f", 0, 0.3453, 0.0396], ["F", "8g", 0.1847, 0.5599, 0.25], ["F", "8g", 0.1904, 0.748, 0.25]], "relaxed_in": "r²SCAN", "before_relaxation": {"source": "a calculated one from the Alexandria database", "space_group": "Cmcm", "cell": {"a": 7.304, "b": 13.92, "c": 6.665}, "sites": [["Na", "4c", 0, 0.1736, 0.25], ["Na", "8g", 0.2494, 0.9052, 0.25], ["Ti", "4c", 0, 0.6533, 0.25], ["F", "8f", 0, 0.0709, 0.5297], ["F", "8f", 0, 0.3456, 0.0364], ["F", "8g", 0.1821, 0.5592, 0.25], ["F", "8g", 0.1893, 0.7466, 0.25]]}}, "notes_on_the_results": {"notes": ["The lowest orders that were compared lie within 1 meV per magnetic atom of each other, so in this method the crystal would order only below about 10 K, if at all, unless other pairs of spins couple more strongly.", "Through its 8 F, Na1 shares faces with 2 Na, edges with 2 Ti, and corners with 6 Na and 2 Ti. Through its 6 F, Na2 shares a face with 1 Na, edges with 2 Na, and corners with 3 Na (Na–F–Na 113 to 114°) and 4 Ti. Through its 6 F, Ti shares edges with 2 Na, and corners with 10 Na.", "Learned potentials relaxed some other structures of this formula and put them higher, and DFT didn't calculate them, so one may still be lower.", "The magnetic order is undecided, since the lowest states are too close to rank with confidence.", "The gap depends on the order: in r²SCAN and on the same k-points, another state, with a net moment of 1.0 μB per formula unit, has a gap that is 0.28 eV narrower.", "The band gap is direct, at the zone-boundary point k = (0, 1, 0). The valence bands are as high at the zone-boundary point k = (0.5, 0.5, 0), to within 0.01 eV. Here k is in the reciprocal axes of the conventional cell."]}, "run_times": {"relaxation_and_ground_state": ["The learned potential PET-MAD, first guess at the structure, which DFT may not use (24 atoms): 16 s on 4 vCPUs (AMD EPYC).", "r²SCAN single point, 8 runs (24 atoms): from 6 s (3×3×3 k-mesh, light settings) to 29 s (36 k-points, spin-polarised, light settings) on 4 vCPUs, summing to 2.2 min.", "r²SCAN single point, 7 runs (spin-polarised): from 6 s (24 atoms, 128 k-points) to 38 s (48 atoms, 18 k-points, light settings) on 16 vCPUs, summing to 2.1 min.", "r²SCAN relaxation (24 atoms, 36 k-points, spin-polarised, 9 steps): 23 s on 16 vCPUs (Intel Xeon).", "r²SCAN single point, 3 runs (24 atoms, 3×3×3 k-mesh, spin-polarised, light settings): 36 to 93 s each on 4 vCPUs (Intel Xeon), summing to 3.1 min.", "r²SCAN single point, 5 runs (48 atoms, spin-polarised, light settings): from 18 s (12 k-points) to 55 s (16 k-points) on 16 vCPUs, summing to 2.6 min.", "r²SCAN single point with band energies, 2 runs (24 atoms, 128 k-points, spin-polarised): 37 s (bands at 22 k-points) and 53 s (bands at 85 k-points) on 16 vCPUs (Intel Xeon).", "Together these used 2.1 vCPU-hours."]}}